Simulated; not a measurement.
{"formula": "AgCd3Cl8", "space_group": "C2/m", "property": "band gap", "method": {"name": "HSE06, without phonons or spin–orbit coupling", "program": "our DFT code", "known_error": "We have no test on such magnets, and in our tests on 44 magnetic insulators of 3d metals HSE06 missed the measured gap by 0.7 eV on average."}, "notes": ["Whether the gap is direct is judged in the zone of the magnetic cell, which is twice as large as the crystal's primitive cell and folds its bands.", "The remaining notes are on the crystal's structure and ground state.", "r²SCAN+rVV10 can choose the wrong magnetic order, or give one to a crystal that really has none."], "values": {"band_gap_eV": 1.09, "gap_type": "direct", "least_direct_gap_eV": 1.09, "sizes_of_the_largest_moments_within_atomic_spheres_μB": {"Ag": 0.42, "Cl": 0.14}}, "structure": {"cell": {"a": 12.183, "b": 7.75, "c": 7.354, "beta": 122.83}, "sites": [["Ag", "2a", 0, 0, 0], ["Cd", "2b", 0, 0.5, 0], ["Cd", "4f", 0.25, 0.25, 0.5], ["Cl", "4i", 0.2384, 0, 0.2337], ["Cl", "4i", 0.2435, 0, 0.7356], ["Cl", "8j", -0.0019, 0.2567, 0.2473]], "relaxed_in": "r²SCAN+rVV10", "starting_structure": "a calculated one from the Alexandria database"}, "ground_state": {"method": "r²SCAN+rVV10", "program": "our DFT code", "energy_above_hull_meV_per_atom": 18, "band_gap_eV": 0.19, "magnetic_order": "antiferromagnetic"}, "repeats": [{"of": "relaxation and ground state", "report": ["VASP relaxed AgCd₃Cl₈ again in r²SCAN+rVV10, from our DFT code's structure but with its own starting spins, with VASP's own PAW files and energies of the elements. Our DFT code's values are in brackets.", "It has space group C2/m, with a = 12.166 Å (12.183 Å), b = 7.749 Å (7.750 Å), c = 7.341 Å (7.354 Å), β = 122.70° (122.83°), and no atom shifted by more than 0.006 Å within the cell.", "Formation energy: −1.191 eV per atom (−1.198).", "Volume: 24.27 Å³ per atom (24.31).", "Gap in HSE06: 1.02 eV (1.09).", "Gap in r²SCAN+rVV10: 0.14 eV (0.19).", "Net moment: 0.00 μB per formula unit (0.00).", "Largest site moment: 0.38 μB (0.37).", "Magnetism: antiferromagnetic, with no net moment. Spins are opposed in all of the Ag–Ag pairs at 7.21 Å and in all at 7.34 Å. The moments within atomic spheres, whose radii are about 0.4 of each atom's shortest bond and so grow with it, are Ag ±0.38, Cl1 ±0.14, Cl3 ±0.05 μB. With these spins parallel, the net moment is 1.00 μB per formula unit, which counts the spin outside the spheres too.", "This is the lowest state found from seven collinear starts. On the structure relaxed from parallel spins, rougher runs with fewer k-points give the states these energies in meV per Ag, by the share of Ag–Ag pairs that are opposed: all at 7.23 Å and none at 7.33 Å, −10.4; half at 7.23 Å and all at 7.33 Å, −10.0; this order (all at 7.23 Å and all at 7.33 Å), −10.0; none at 7.23 Å and all at 7.33 Å, −7.9; parallel, 0. With each relaxed and with the full k-points, this state lies 9.2 meV per Ag below parallel spins. The order that is lowest in the list has no final run to set against this one, so the pattern of the opposed spins is in doubt. The list leaves out further states, from −6.2 up."], "run_times": {"this_calculation": ["The learned potential PET-OMat, finite-difference Hessian to precondition DFT's relaxation, 5 runs: from 7 s (12 atoms) to 20 s (24 atoms) on 4 vCPUs (AMD EPYC), summing to 68 s."]}}, {"of": "a hybrid functional", "report": ["VASP repeated HSE06 on the ground state's structure, at the same band edges, and found a gap of 1.10 eV. It ran on a coarse k-mesh. Its gap is corrected by the change in our DFT code's from that mesh to a finer one, which is +0.04 eV and is included in that figure.", "Moments in HSE06: Ag 0.40 (0.37 before) μB, with a net moment of 0.00 μB per formula unit."], "run_times": {"this_calculation": ["Our DFT code, HSE06 single point with band energies (24 atoms, 2 k-points, bands at 2 k-points, spin-polarised): 36 s on 16 vCPUs (Intel Xeon)."]}}], "run_times": {"this_property": ["Our DFT code, HSE06 single point with band energies, 2 runs (24 atoms, 12 k-points, spin-polarised): 51 s (bands at 5 k-points) and 85 s (bands at 7 k-points) on 16 vCPUs."]}}